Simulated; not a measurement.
{"formula": "MgFeV(P2O7)2", "space_group": "P1", "property": "Bader charges", "method": {"name": "r²SCAN+U (U = 2.5 eV on Fe and 1 eV on V), with Bader's analysis of the density", "program": "our DFT code", "known_error": "In our tests on over 100 crystals, our DFT code's and VASP's mean charges of an element differed by 0.01 e in the median, and by about 0.3 e at most, in perchlorates, where our DFT code's match a calculation with all the electrons."}, "notes": ["Sites are numbered by element in the order of the structure's list, and are given only where an element's atoms differ by 0.05 e or more.", "A Bader charge is not an oxidation state: in a salt it's usually smaller, and in an alloy it also counts how the atoms share the space.", "Our own script averages the atoms' charges, and gives any maximum of the density on a bond between two like atoms of a non-metal or metalloid to those atoms.", "The remaining notes are on the crystal's structure and ground state.", "In our tests on oxides, the gap in r²SCAN with a U missed measured ones by 0.5 eV on average, and was about as often too wide as too narrow.", "r²SCAN+U can choose the wrong magnetic order, or give one to a crystal that really has none."], "values": {"mean_charges_e": {"Mg": 1.78, "Fe": 2.07, "V": 2.07, "P": 3.89, "O": -1.53}, "charges_of_unlike_sites_e": {"O1": -1.49, "O2": -1.57, "O3": -1.55, "O4": -1.6, "O5": -1.48, "O6": -1.48, "O7": -1.61, "O8": -1.58, "O9": -1.49, "O10": -1.47, "O11": -1.52, "O12": -1.48, "O13": -1.58, "O14": -1.57}, "mean_basin_volumes_Å3": {"Mg": 5.5, "Fe": 7.7, "V": 8.1, "P": 2.8, "O": 15.8}}, "structure": {"cell": {"a": 4.85, "b": 6.878, "c": 8.245, "alpha": 90.44, "beta": 90.91, "gamma": 109.18}, "sites": [["Mg", "1a", -0.0012, 0.0039, -0.0023], ["Fe", "1a", 0.5796, 0.5604, 0.8564], ["V", "1a", 0.0235, 0.0294, 0.3794], ["P", "1a", 0.0252, 0.3906, 0.0886], ["P", "1a", 0.1947, 0.8153, 0.6845], ["P", "1a", 0.4203, 0.7914, 0.1873], ["P", "1a", 0.6094, 0.2113, 0.5907], ["O", "1a", 0.0719, 0.807, 0.516], ["O", "1a", 0.2034, 0.912, 0.1806], ["O", "1a", 0.202, 0.3418, 0.9485], ["O", "1a", 0.2371, 0.5541, 0.2097], ["O", "1a", 0.346, 0.6591, 0.7116], ["O", "1a", 0.4209, 0.2051, 0.4414], ["O", "1a", 0.4269, 0.0407, 0.7188], ["O", "1a", 0.5723, 0.8065, 0.0234], ["O", "1a", 0.6257, 0.8425, 0.3301], ["O", "1a", 0.6845, 0.4074, 0.6909], ["O", "1a", 0.7864, 0.4704, 0.0348], ["O", "1a", 0.8826, 0.1596, 0.5549], ["O", "1a", 0.9205, 0.1899, 0.1817], ["O", "1a", 0.9702, 0.8071, 0.8181]], "relaxed_in": "r²SCAN+U (U = 2.5 eV on Fe and 1 eV on V)", "starting_structure": "a calculated one from the Alexandria database"}, "ground_state": {"method": "r²SCAN+U", "program": "our DFT code", "energy_above_hull_meV_per_atom": 27, "magnetic_order": "ferrimagnetic"}, "notes_on_the_results": {"notes": ["The basins leave out 2% of the cell, where the density is under 0.001 electrons per bohr³."]}, "run_times": {"this_property": ["Our DFT code, r²SCAN+U single point with Bader charges (21 atoms, 160 k-points, spin-polarised): 2.0 min on 16 vCPUs (AMD EPYC)."]}}